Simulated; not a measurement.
{"formula": "La2CoGe3", "space_group": "P6/mmm", "property": "magnetic ground state among collinear orders", "method": {"name": "r²SCAN", "program": "dft", "known_error": "On metals of V to Ni other than oxides and halides in our tests, it told rightly whether a magnet has a net moment or is an antiferromagnet in 82 of 96, made strong magnets' net moments 14% too large on average, and gave moments to 13 of 22 that have no magnetic order. Its competing phases and elements may have used any of our builds. Put on one zero, their energies agreed within 0.13 meV per atom in nine of ten, but about one magnetic run in fifty ended in another state."}, "notes": ["The moments are spins alone, and a site's is that within a sphere whose radius is about 0.4 of its atom's shortest bond.", "r²SCAN puts the magnetic metals Cr, Fe and Co too low in energy beside many of their compounds, so one that has been made can seem unstable, most of all where that element is among its competing phases.", "Plain r²SCAN's moments in the antiferromagnetic metals that we tested were about right where the measured ones are large, but 1 to 2 μB too high where those are about 2 μB or less. Plain r²SCAN also gives moments, small or large, to many metals that have no magnetic order."], "caution": "Some of these results are doubtful; see the notes after them.", "values": {"magnetic_order": "antiferromagnetic", "kind_of_order_is_decided_in_this_method": true, "net_moment_μB_per_formula_unit": 0.0, "site_moments_μB": {"Co": [1.23, -1.23]}, "list_of_orders_from_another_structure_or_filling": [{"order": "the ground state's order (spins opposed in all of the Co–Co pairs at 4.37 Å and 2/3 at 4.85 Å)", "energy_meV_per_magnetic_atom": -33}, {"order": "spins opposed in none of the Co–Co pairs at 4.37 Å and 2/3 at 4.85 Å", "energy_meV_per_magnetic_atom": -32}, {"order": "spins opposed in none of the Co–Co pairs at 4.37 Å and 1/3 at 4.85 Å", "energy_meV_per_magnetic_atom": -31}, {"order": "spins opposed in all of the Co–Co pairs at 4.37 Å and 1/3 at 4.85 Å", "energy_meV_per_magnetic_atom": -26}, {"order": "parallel spins (0.9 μB on Co)", "energy_meV_per_magnetic_atom": 0}]}, "structure": {"cell": {"a": 8.403, "c": 4.388}, "sites": [["La", "1a", 0, 0, 0], ["La", "3f", 0.5, 0, 0], ["Co", "2d", "1/3", "2/3", 0.5], ["Ge", "6m", 0.1733, 0.3466, 0.5]], "relaxed_in": "r²SCAN", "starting_structure": "a calculated one, made by putting other elements into a structure from the Materials Project or the Crystallography Open Database and relaxing it with the learned potential PET-OMat"}, "ground_state": {"method": "r²SCAN", "program": "dft", "energy_above_hull_meV_per_atom": 8}, "notes_on_the_results": {"notes": ["By their coarse meshes of k-points, the list's energies can be several meV off.", "The runs in the list of orders had another structure, spin state or filling of the orbitals than the ground state, so their energies don't measure the coupling of its spins.", "Spins are opposed in all of the Co–Co pairs at 4.39 Å and in 2/3 at 4.85 Å. The spins form (101) layers 1.2 to 2.5 Å apart, two up and two down.", "This is the lowest state found from nine collinear starts. The list's distances and energies, per Co, are from rougher runs with fewer k-points, on the structure to which parallel spins first relaxed. With the two compared states relaxed and with the full k-points, this state lies 16.7 meV per Co below parallel spins. The list leaves out further states, from −11.9 up.", "Parallel spins gain 26 meV per Co by a distortion that changes the crystal's symmetry, to which an opposed order led, and the comparison allows for that.", "In its magnetic order, a distortion shifts atoms by up to 0.05 Å, which is averaged out in the structure that is given."]}}